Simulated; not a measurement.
{"material": "amorphous Hf₅₄Zr₂₇Y₁₀Si₉ oxide", "nominal_atomic_percent": {"Hf": 18.31, "O": 66.1, "Si": 3.05, "Y": 3.39, "Zr": 9.15}, "how_its_cells_were_made": "The learned potential PET-MAD-S 1.6 cooled 6 melts of about 100 atoms (starting temperature 4000 to 4500 K) at 89 to 99 K/ps, with its pressure corrected to DFT's, to 45% of their starting temperature, and then to 300 K in a few ps. VASP, in r²SCAN+rVV10 without spin, then relaxed each glass's atoms and volume at 0 K. Springs kept the hot anions from pairing. So fast a quench leaves more disorder than a real glass has, and the composition may really crystallise or unmix.", "cell": "Number 4 of 6. One cell's values scatter about the glass's.", "atoms_in_the_cell": {"Hf": 18, "O": 66, "Si": 3, "Y": 4, "Zr": 9}, "structure": {"method": "A learned potential's quench, last relaxed in r²SCAN+rVV10 by our DFT code.", "cubic_cell_side_angstrom": 10.769, "positions_angstrom": {"Hf": [[0.64, 2.3, 8.78], [0.97, 0.29, 3.6], [9.65, 5.98, 8.34], [0.6, 7.42, 5.85], [8.27, 5.64, 4.88], [3.78, 2.43, 9.12], [6.74, 0.98, 8.42], [5.77, 8.07, 8.67], [8.86, 9.02, 3.77], [9.81, 9.22, 8.73], [1.77, 10.16, 7.14], [6.3, 9.54, 5.74], [3.12, 5.11, 1.11], [6.3, 5.51, 10.61], [6.95, 1.66, 4.21], [3.6, 1.58, 5.73], [1.04, 8.12, 2.21], [4.01, 7.11, 5.47]], "O": [[5.0, 0.85, 9.65], [5.87, 6.08, 8.67], [7.52, 1.36, 10.36], [2.24, 9.43, 3.22], [10.07, 1.89, 10.2], [10.71, 9.11, 6.81], [10.24, 6.79, 1.53], [4.84, 0.17, 5.16], [8.44, 7.76, 8.58], [3.11, 0.8, 7.65], [2.93, 1.27, 3.52], [4.93, 8.52, 4.21], [3.69, 0.68, 1.24], [7.25, 5.02, 6.35], [1.83, 0.49, 5.48], [0.13, 0.86, 7.52], [9.65, 6.31, 6.31], [3.06, 3.56, 5.22], [8.0, 8.75, 1.93], [2.63, 5.74, 10.08], [10.58, 7.7, 4.07], [8.26, 5.35, 9.76], [10.2, 4.02, 8.77], [4.86, 6.02, 1.16], [9.42, 9.47, 10.63], [10.57, 7.22, 9.65], [1.88, 6.21, 2.37], [5.54, 7.77, 6.6], [9.38, 3.97, 1.36], [8.29, 9.27, 5.9], [4.72, 5.61, 4.24], [1.26, 9.49, 9.02], [4.75, 9.2, 1.52], [5.62, 1.16, 2.8], [1.34, 3.93, 1.19], [4.04, 5.45, 6.87], [6.07, 9.9, 7.8], [7.54, 6.16, 1.41], [4.87, 2.5, 7.31], [8.56, 10.74, 8.27], [0.82, 0.94, 1.64], [1.94, 8.36, 0.47], [2.07, 6.19, 5.19], [2.51, 8.44, 6.32], [5.36, 2.95, 4.72], [7.51, 4.19, 3.53], [3.75, 3.18, 0.34], [6.94, 3.7, 0.85], [2.09, 1.5, 9.99], [7.56, 2.88, 8.19], [3.64, 3.78, 2.71], [9.06, 2.3, 5.23], [7.13, 0.91, 6.23], [8.11, 1.97, 2.43], [2.27, 3.49, 8.26], [1.05, 6.29, 7.68], [6.57, 7.72, 10.51], [7.63, 7.33, 4.16], [0.52, 2.42, 3.7], [0.48, 3.5, 6.21], [10.43, 9.64, 2.4], [5.43, 3.8, 9.49], [10.05, 4.63, 4.16], [7.29, 10.41, 3.96], [3.84, 8.36, 9.14], [10.06, 10.62, 4.59]], "Si": [[4.26, 4.05, 4.17], [10.43, 3.13, 4.86], [8.0, 3.61, 2.12]], "Y": [[3.17, 10.11, 10.45], [9.44, 0.49, 1.03], [5.67, 1.82, 0.8], [6.04, 7.6, 2.32]], "Zr": [[8.55, 3.23, 9.88], [9.17, 0.39, 6.3], [0.12, 5.03, 2.28], [8.64, 7.54, 0.36], [2.09, 4.72, 6.67], [2.39, 2.18, 1.69], [4.24, 10.35, 3.05], [5.78, 4.39, 7.51], [1.93, 7.38, 9.39]]}}, "density": {"method": "The volume that VASP's r²SCAN+rVV10 gave after the learned potential's quench.", "known_error": "It was 4% from the measured density (root mean square) in 45 oxide glasses and dense films.", "g_per_cm3": 7.35}, "thermal_conductivity": {"method": "Calculated by the harmonic theory of Allen and Feldman, in r²SCAN+rVV10 without spin, by our plane-wave PAW DFT code. That relaxed the cell's atoms again at its volume, to 0.003 eV/Å, and found its force constants by perturbation theory, at 500 eV and Γ. They were interpolated to 4×4×4 wavevectors, with the long-ranged forces of the Born charges. A mode's diffusivity sums its couplings to the others by the heat flux, and we gave that sum's delta function a Gaussian's standard deviation of 1.2 meV, which is four spacings of the lower half of the modes. The modes have Bose–Einstein statistics, and the structure is frozen at every temperature. Anharmonicity, the long free paths of sound waves, any electrons' heat and a film's interfaces are left out.", "known_error": "It usually reads low, and it failed its check on films. For about 55 bulk oxide glasses at room temperature, it gave a median 0.8 of the measured value, and 0.65 to 1.1 for eight in ten. About a quarter of those were measured as diffusivities, which we multiplied by our own heat capacities. For 19 oxide and nitride films the median was 0.8 too, but that range was 0.5 to 1.6, and it predicted the changes between one laboratory's films no better than assuming none. In–Zn and In–Ga–Zn oxides read 0.45 to 0.75, and no oxide of Hf or Zr could be checked. Other temperatures are nearly unchecked, and the cold values can be much lower still, as Si₃N₄'s was at 100 K.", "at_300_k_w_per_m_k": 0.862, "along_x_y_and_z_at_300_k_w_per_m_k": [0.888, 0.843, 0.855], "by_temperature_w_per_m_k": {"100 K": 0.432, "150 K": 0.594, "200 K": 0.714, "250 K": 0.8, "300 K": 0.862, "400 K": 0.94, "500 K": 0.983, "600 K": 1.01}}, "dielectric_response": {"method": "Perturbation theory in r²SCAN+rVV10 by our DFT code, on a shifted 2×2×2 mesh, with the ions' part from the harmonic modes at Γ. One soft mode can dominate that part in a cell.", "known_error": "These weren't themselves checked against measurements. In 356 oxide cells both constants were a median 2% above those of a method in VASP, whose static constant erred by about 25% against measured oxides. That one was 1.6 to 1.8 times too high for five of nine films with much La or Zr, and only 0.4 to 0.6 of the four highest measured constants, those of Nb₂O₅, SrTa₂O₆, LaLuO₃ and a bismuth borate.", "electronic_dielectric_constant": 4.24, "static_dielectric_constant": 18.9, "mean_born_charges_e": {"Hf": 4.93, "O": -2.44, "Si": 3.57, "Y": 4.0, "Zr": 5.05}}, "run_times": ["r²SCAN+rVV10 relaxation, perturbation theory with a field and Allen–Feldman sums in our DFT code (100 atoms): 845 s on 16 vCPUs (AMD EPYC)."]}